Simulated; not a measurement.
{"formula": "ZrTi2Au", "space_group": "P4_2/mmc", "property": "relaxed structure and formation energy", "method": {"name": "r²SCAN", "program": "our DFT code", "known_error": "On alloys and other crystals with few anions or none in our tests, it missed measured formation enthalpies by 0.05 eV per atom and volumes by 1.5% on average. Its competing phases and elements may have used any of our builds. Put on one zero, their energies agreed within 0.13 meV per atom in nine of ten, but about one magnetic run in fifty ended in another state."}, "notes": ["A learned potential took the relaxation's first steps, and DFT finished it. No distortion of lower symmetry was looked for, except any that an order of spins or orbitals brings, so the crystal may be unstable against one.", "The values with spin–orbit coupling rest on a further run, with no atom moved and the spins started along c. All the others leave it out. In our tests on six compounds, our DFT code and VASP differed by 0.01 eV per atom on average in the coupling's effect on the formation energy.", "The hull is built from a list of measured and predicted phases of these elements, in the same method. Most of those were relaxed by a learned potential and then loosely by DFT, which in a few left the potential's cell as it was.", "In our tests the cohesive energies of 22 transition metals missed by 0.4 eV per atom on average, and a compound carries its elements' errors in proportion.", "The states at the Fermi level are averaged over about 0.1 eV.", "The formation energy is relative to ω-Zr (lower in r²SCAN than its usual form), ω-Ti (lower in r²SCAN than its usual form) and fcc Au.", "Our list of phases has no other structure of this formula, so none was compared."], "caution": "Some of these results are doubtful; see the notes after them.", "values": {"formation_energy_eV_per_atom": -0.332, "energy_above_hull_meV_per_atom": 52, "cohesive_energy_eV_per_atom": 4.95, "band_gap_eV": 0.0, "states_at_fermi_level_per_eV_per_atom": 0.84, "unenhanced_sommerfeld_coefficient_mJ_per_K2_per_mol_of_atoms": 1.97, "density_g_per_cm3": 8.81, "volume_Å3_per_atom": 18.1, "magnetic_order": "antiferromagnetic", "kind_of_order_is_decided_in_this_method": true, "net_moment_μB_per_formula_unit": 0.0, "formation_energy_with_spin_orbit_eV_per_atom": -0.365, "band_gap_with_spin_orbit_eV": 0.0, "states_at_fermi_level_with_spin_orbit_per_eV_per_atom": 0.84, "dimensions_of_bonding": 3, "is_polar": false, "nearest_neighbours_Å": {"Ti–Ti": 2.55, "Zr–Zr": 2.64, "Ti–Au": 2.91}, "neighbours": {"Zr": "2 Zr at 2.64 Å (180° apart), 4 Au at 2.93 Å and 8 Ti at 3.23 Å", "Ti": "6 Ti (1 at 2.55, 1 at 2.69 and 4 at 3.20 Å), 4 Au (2 at 2.91 and 2 at 2.96 Å) and 4 Zr at 3.23 Å", "Au": "8 Ti (4 at 2.91 and 4 at 2.96 Å) and 4 Zr at 2.93 Å [icosahedron]"}, "lowest_mixture_of_other_formulas": [{"formula": "Ti3Au", "space_group": "Pm-3n", "share_of_atoms": 0.667, "formation_energy_eV_per_atom": -0.387, "structure_is_from": "the Materials Project"}, {"formula": "Zr3Au", "space_group": "Pm-3n", "share_of_atoms": 0.333, "formation_energy_eV_per_atom": -0.375, "structure_is_from": "the Materials Project"}], "energy_above_that_mixture_meV_per_atom": 52}, "structure": {"cell": {"a": 5.239, "c": 5.274}, "sites": [["Zr", "2e", 0, 0, 0.25], ["Ti", "4k", 0.2564, 0.5, 0.5], ["Au", "2c", 0, 0.5, 0]], "relaxed_in": "r²SCAN", "before_relaxation": {"source": "a calculated one from the Open Quantum Materials Database", "space_group": "P4_2/mmc", "cell": {"a": 5.214, "c": 5.285}, "sites": [["Zr", "2e", 0, 0, 0.25], ["Ti", "4k", 0.2554, 0.5, 0.5], ["Au", "2c", 0, 0.5, 0]]}}, "notes_on_the_results": {"notes": ["DFT often gives a metal weak moments that the real one lacks, so this one's may not be real."]}, "run_times": {"relaxation_and_ground_state": ["The learned potential PET-MAD, first guess at the structure, which DFT may not use (8 atoms): 12 s on 4 vCPUs (AMD EPYC).", "Our DFT code, r²SCAN single point, 11 runs: from 9 s (8 atoms, 54 k-points, spin-polarised) to 60 s (16 atoms, 128 k-points, spin-polarised, light settings) on 4 vCPUs (Intel Xeon), summing to 4.4 min.", "Our DFT code, r²SCAN single point, 2 runs (16 atoms, spin-polarised): 9 s (128 k-points, light settings) and 55 s (300 k-points) on 16 vCPUs.", "Our DFT code, r²SCAN relaxation, 2 runs (8 atoms, 250 k-points): 17 s (6 steps) and 18 s (5 steps) on 4 vCPUs (Intel Xeon).", "Our DFT code, r²SCAN relaxation (16 atoms, 175 k-points, spin-polarised, 5 steps): 52 s on 16 vCPUs (Intel Xeon).", "Our DFT code, r²SCAN single point with band energies (16 atoms, 300 k-points, bands at 98 k-points, spin-polarised): 84 s on 16 vCPUs (Intel Xeon).", "Our DFT code, r²SCAN single point with density of states (16 atoms, 64 k-points, 512-point k-mesh for the density of states, spin-polarised): 12 s on 16 vCPUs (AMD EPYC).", "Our DFT code, r²SCAN+SOC single point with density of states (16 atoms, 64 k-points, 512-point k-mesh for the density of states): 52 s on 16 vCPUs (AMD EPYC).", "Together these used 91 vCPU-minutes."]}}